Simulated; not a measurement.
{"series": "Wet etching by H₂O₂, as an oxidant, with 3 further water molecules: Ge–GeH₃, with OH or GeH₃ on the centre", "what_changes": "the number of GeH₃ groups on the centre", "about": "These values are gathered from the members' own records, and the series may have further members that aren't given here. A pair of members is compared in the methods that have both. The methods disagree on it if two put it in opposite orders, each by more than any stated margin, and it's otherwise too close to tell if one is within that margin. Signs are counted likewise. A percentage is null where the mean size is within the margin. Agreement between methods doesn't show that they're right.", "quantities": [{"quantity": "the free-energy barrier at 25 °C, in kJ/mol, as the largest rise from the separate reactants, their complex or an intermediate", "methods_and_checks": ["Each cluster is a free molecule, whose name gives the bond that breaks after a dash, or as atoms 1 and 2 of its SMILES, and one step's rate isn't a film's etch rate. The functionals' values are def2-TZVPD single points by PySCF 2.15.1, in SMD water unless another continuum is named, on B3LYP-D4's structures, which a learned potential proposed, and with B3LYP-D4's vibrations. Any CCSD(T) is Psi4 1.11's DLPNO, with MP2's correction to the basis limit and ωB97M-V's solvation. The separate reactants are the cluster alone, and the etchant with its waters, each at 1 mol/L but for water, which is pure. Every method's barrier is along the path whose top is the lowest found by ωB97M-V, though it may start from a minimum beside that path, and every method's highest free energy is on that same path, which needn't be the lowest by the other methods. These calculations missed their check against measurements. ωB97M-V's barriers are 13 kJ/mol (17%) off on average for molecules in water, and order 49 of 53 clearly different pairs rightly, but its differences are about as far off as the measured ones are large. Against films' etch rates it's 27 kJ/mol (30%) off for Si, Ge and their compounds, and 44 (54%) too low for metals' oxides. It orders only 24 of 35 clear pairs of films rightly, and wrongly makes nitride faster than silica in dilute HF, and Ge slower than Si in H₂O₂.", "In our oxidations by peroxides, ωB97M-V is on average 14 kJ/mol (about 12% of the barrier) above CCSD(T) at 100 highest saddles whose O–O is over 1.7 Å, by up to 49, but on average level with it at 292 shorter ones. So a barrier with a long O–O is probably too high, and its choice between two mechanisms with unlike O–O lengths is unreliable.", "The products' complex is the lowest oxidised form that was found, which may lie further steps beyond the last saddle."], "members": [{"member": "Ge(OH)₃–GeH₃", "note": "Oxidation in several steps.", "ωB97M-V": 125.1, "PBE0-D3(BJ)": 110.0, "r²SCAN-D4": 74.8, "LC-ωPBE-D3(BJ)": 147.6, "ωB97M-V in C-PCM": 111.4}, {"member": "Ge(GeH₃)₂(OH)–GeH₃", "note": "Oxidation in one step. Its record lists a doubt.", "ωB97M-V": 151.2, "PBE0-D3(BJ)": 143.2, "LC-ωPBE-D3(BJ)": 174.7, "ωB97M-V in C-PCM": 156.7}, {"member": "Ge(GeH₃)₃–GeH₃", "note": "Oxidation in one step. Its record lists a doubt.", "ωB97M-V": 174.1, "PBE0-D3(BJ)": 164.4, "LC-ωPBE-D3(BJ)": 196.4, "ωB97M-V in C-PCM": 179.6}]}, {"quantity": "the path's highest free energy above the separate reactants at 25 °C, in kJ/mol", "methods_and_checks": ["Each cluster is a free molecule, whose name gives the bond that breaks after a dash, or as atoms 1 and 2 of its SMILES, and one step's rate isn't a film's etch rate. The functionals' values are def2-TZVPD single points by PySCF 2.15.1, in SMD water unless another continuum is named, on B3LYP-D4's structures, which a learned potential proposed, and with B3LYP-D4's vibrations. Any CCSD(T) is Psi4 1.11's DLPNO, with MP2's correction to the basis limit and ωB97M-V's solvation. The separate reactants are the cluster alone, and the etchant with its waters, each at 1 mol/L but for water, which is pure. Every method's barrier is along the path whose top is the lowest found by ωB97M-V, though it may start from a minimum beside that path, and every method's highest free energy is on that same path, which needn't be the lowest by the other methods. These calculations missed their check against measurements. ωB97M-V's barriers are 13 kJ/mol (17%) off on average for molecules in water, and order 49 of 53 clearly different pairs rightly, but its differences are about as far off as the measured ones are large. Against films' etch rates it's 27 kJ/mol (30%) off for Si, Ge and their compounds, and 44 (54%) too low for metals' oxides. It orders only 24 of 35 clear pairs of films rightly, and wrongly makes nitride faster than silica in dilute HF, and Ge slower than Si in H₂O₂.", "In our oxidations by peroxides, ωB97M-V is on average 14 kJ/mol (about 12% of the barrier) above CCSD(T) at 100 highest saddles whose O–O is over 1.7 Å, by up to 49, but on average level with it at 292 shorter ones. So a barrier with a long O–O is probably too high, and its choice between two mechanisms with unlike O–O lengths is unreliable.", "The products' complex is the lowest oxidised form that was found, which may lie further steps beyond the last saddle."], "members": [{"member": "Ge(OH)₃–GeH₃", "ωB97M-V": 125.1, "PBE0-D3(BJ)": 110.0, "r²SCAN-D4": 74.8, "LC-ωPBE-D3(BJ)": 147.6, "ωB97M-V in C-PCM": 111.4}, {"member": "Ge(GeH₃)₂(OH)–GeH₃", "ωB97M-V": 151.2, "PBE0-D3(BJ)": 143.2, "LC-ωPBE-D3(BJ)": 174.7, "ωB97M-V in C-PCM": 156.7}, {"member": "Ge(GeH₃)₃–GeH₃", "ωB97M-V": 174.1, "PBE0-D3(BJ)": 164.4, "LC-ωPBE-D3(BJ)": 196.4, "ωB97M-V in C-PCM": 179.6}]}, {"quantity": "the free energy of the whole reaction with the neutral reagent, between separate molecules with no explicit water at 25 °C, in kJ/mol", "methods_and_checks": ["Each cluster is a free molecule, whose name gives the bond that breaks after a dash, or as atoms 1 and 2 of its SMILES, and one step's rate isn't a film's etch rate. The functionals' values are def2-TZVPD single points by PySCF 2.15.1, in SMD water unless another continuum is named, on B3LYP-D4's structures, which a learned potential proposed, and with B3LYP-D4's vibrations. Any CCSD(T) is Psi4 1.11's DLPNO, with MP2's correction to the basis limit and ωB97M-V's solvation. The separate reactants are the cluster alone, and the etchant with its waters, each at 1 mol/L but for water, which is pure.", "Against eight measured equilibria, ωB97M-V's net reactions are 28 kJ/mol (109%) too favourable for the four in which HF replaces a borate's OH, and 6 (47%) off on average for the rest."], "members": [{"member": "Ge(OH)₃–GeH₃", "ωB97M-V": -364.1, "PBE0-D3(BJ)": -348.6, "r²SCAN-D4": -358.7, "LC-ωPBE-D3(BJ)": -365.0, "CCSD(T)": -372.7, "ωB97M-V in C-PCM": -367.6}, {"member": "Ge(GeH₃)₂(OH)–GeH₃", "ωB97M-V": -363.9, "PBE0-D3(BJ)": -346.2, "r²SCAN-D4": -357.1, "LC-ωPBE-D3(BJ)": -361.5, "CCSD(T)": -368.8, "ωB97M-V in C-PCM": -358.4}, {"member": "Ge(GeH₃)₃–GeH₃", "ωB97M-V": -328.9, "PBE0-D3(BJ)": -312.3, "r²SCAN-D4": -323.1, "LC-ωPBE-D3(BJ)": -325.6, "ωB97M-V in C-PCM": -322.5}], "agreement": {"margin": 4.0, "all methods": {"on_each_member's_sign": {"agree": 3, "disagree": 0}, "on_each_pair's_order": {"agree": 2, "disagree": 0, "too_close_to_tell": 1}}, "PBE0-D3(BJ) against ωB97M-V": {"on_each_member's_sign": {"agree": 3, "disagree": 0}, "on_each_pair's_order": {"agree": 2, "disagree": 0, "too_close_to_tell": 1}, "mean_difference": 16.6, "mean_absolute_difference_as_percent_of_the_mean_size": 4.7, "mean_absolute_difference_in_changes_between_members_as_percent_of_their_mean_size": 6.2}, "r²SCAN-D4 against ωB97M-V": {"on_each_member's_sign": {"agree": 3, "disagree": 0}, "on_each_pair's_order": {"agree": 2, "disagree": 0, "too_close_to_tell": 1}, "mean_difference": 6.0, "mean_absolute_difference_as_percent_of_the_mean_size": 1.7, "mean_absolute_difference_in_changes_between_members_as_percent_of_their_mean_size": 4.0}, "LC-ωPBE-D3(BJ) against ωB97M-V": {"on_each_member's_sign": {"agree": 3, "disagree": 0}, "on_each_pair's_order": {"agree": 2, "disagree": 0, "too_close_to_tell": 1}, "mean_difference": 1.6, "mean_absolute_difference_as_percent_of_the_mean_size": 0.6, "mean_absolute_difference_in_changes_between_members_as_percent_of_their_mean_size": 11.9}, "ωB97M-V in C-PCM against ωB97M-V": {"on_each_member's_sign": {"agree": 3, "disagree": 0}, "on_each_pair's_order": {"agree": 2, "disagree": 0, "too_close_to_tell": 1}, "mean_difference": 2.8, "mean_absolute_difference_as_percent_of_the_mean_size": 1.5, "mean_absolute_difference_in_changes_between_members_as_percent_of_their_mean_size": 28.1}, "CCSD(T) against ωB97M-V": {"on_each_member's_sign": {"agree": 2, "disagree": 0}, "on_each_pair's_order": {"agree": 0, "disagree": 0, "too_close_to_tell": 1}, "mean_difference": -6.75, "mean_absolute_difference_as_percent_of_the_mean_size": 1.9, "mean_absolute_difference_in_changes_between_members_as_percent_of_their_mean_size": null}}}]}